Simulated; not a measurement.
{"formula": "HfZrFe2", "space_group": "P4/mmm", "property": "magnetic ground state among collinear orders", "method": {"name": "r²SCAN", "program": "dft", "known_error": "On metals of V to Ni other than oxides and halides in our tests, it told rightly whether a magnet has a net moment or is an antiferromagnet in 82 of 96, made strong magnets' net moments 14% too large on average, and gave moments to 13 of 22 that have no magnetic order. Its competing phases and elements may have used any of our builds. Put on one zero, their energies agreed within 0.13 meV per atom in nine of ten, but about one magnetic run in fifty ended in another state."}, "notes": ["The moments are spins alone, and a site's is that within a sphere whose radius is about 0.4 of its atom's shortest bond.", "The values with spin–orbit coupling rest on a further run, with no atom moved and the spins started along c. All the others leave it out.", "r²SCAN puts the magnetic metals Cr, Fe and Co too low in energy beside many of their compounds, so one that has been made can seem unstable, most of all where that element is among its competing phases.", "Plain r²SCAN's moments in the antiferromagnetic metals that we tested were about right where the measured ones are large, but 1 to 2 μB too high where those are about 2 μB or less. Plain r²SCAN also gives moments, small or large, to many metals that have no magnetic order."], "caution": "Some of these results are doubtful; see the notes after them.", "structure": {"cell": {"a": 3.173, "c": 6.262}, "sites": [["Hf", "1a", 0, 0, 0], ["Zr", "1b", 0, 0, 0.5], ["Fe", "2h", 0.5, 0.5, 0.2476]], "relaxed_in": "r²SCAN", "starting_structure": "a calculated one from the Alexandria database"}, "values": {"magnetic_order": "antiferromagnetic", "kind_of_order_is_decided_in_this_method": true, "net_moment_μB_per_formula_unit": 0.0, "site_moments_μB": {"Fe": [1.25, -1.25]}, "with_spin_orbit": {"sizes_of_spin_moments_μB": {"Fe": 1.25}}, "without_it_on_the_same_k_points": {"sizes_of_spin_moments_μB": {"Fe": 1.25}}, "list_of_orders": [{"order": "spins opposed in none of the Fe–Fe pairs at 3.12 Å, half at 3.15 Å and none at 3.18 Å", "energy_meV_per_magnetic_atom": -40}, {"order": "the ground state's order (spins opposed in all of the Fe–Fe pairs at 3.12 Å, none at 3.15 Å and all at 3.18 Å)", "energy_meV_per_magnetic_atom": -38}, {"order": "spins opposed in all of the Fe–Zr pairs at 2.74 Å, all of the Fe–Fe pairs at 3.12 Å, none at 3.15 Å and none at 3.18 Å (0.3 μB on Zr)", "energy_meV_per_magnetic_atom": -17.5}, {"order": "Fe opposed to Zr (spins opposed in all of the Fe–Zr pairs at 2.74 Å, none of the Fe–Fe pairs at 3.12 Å, none at 3.15 Å and none at 3.18 Å) (0.3 μB on Zr and 0.7 μB on Fe)", "energy_meV_per_magnetic_atom": 0}]}, "ground_state": {"method": "r²SCAN", "program": "dft", "energy_above_hull_meV_per_atom": 116}, "notes_on_the_results": {"notes": ["By their coarse meshes of k-points, the list's energies can be several meV off.", "Spins are opposed in all of the Fe–Fe pairs at 3.10 Å and in 1/5 at 3.17 Å. The spins form alternating (001) layers, 3.2 Å apart.", "This is the lowest state found from 19 collinear starts. The list's distances and energies, per Fe, are from rougher runs with fewer k-points, on the structure relaxed from parallel spins. With the two compared states relaxed and with the full k-points, this state lies 39 meV per Fe below the state whose large Fe spins are parallel. The order that is lowest in the list ends 0.1 meV per Fe above this one. The list leaves out further states, from −9.4 up."]}}